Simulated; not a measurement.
{"formula": "C5H11N13O7", "space_group": "P-1", "property": "refractive index and optical absorption", "method": {"name": "r²SCAN+rVV10 by independent particles, moved to HSE06's gap, without excitons, local fields, phonons or spin–orbit coupling", "program": "dft", "known_error": "In our tests on three crystals of molecules or rare-gas atoms the refractive index was 6 to 9% too high, partly because their relaxed cells are denser than the measured ones."}, "notes": ["Local fields, which are strong in a molecule or a molecular ion, would lower the index most along its bonds, and can halve the birefringence, though they hardly changed a carbonate's.", "The onsets rest on HSE06's gap, which is too narrow in such crystals, and leave out excitons, which lower a real edge and so take back much of that error, or reverse it. In our two tests, that gap lay 0.3 and 0.4 eV above the measured edge of absorption.", "The remaining notes are on the crystal's structure and ground state.", "In a crystal of molecules, the gap in r²SCAN+rVV10 was typically 35 to 45% narrower than by G₀W₀ in our tests."], "values": {"refractive_index_at_long_wavelengths": 1.76, "electronic_permittivity": 3.1, "refractive_index_at_589_nm": 1.81, "refractive_index_at_589_nm_by_polarisation": {"at 18° from a": 1.47, "at 18° from c": 1.9, "at 30° from b": 2.0}, "birefringence_at_long_wavelengths": 0.468, "birefringence_at_589_nm": 0.523, "abbe_number": 21, "onset_of_direct_absorption_at_1_per_μm_eV": 3.54, "onset_above_band_gap_eV": 0.01, "onset_of_direct_absorption_at_10_per_μm_eV": 3.59, "direct_absorption_at_589_nm_per_μm": 0, "efficiency_of_an_ideal_solar_cell_0.5_μm_thick_by_direct_absorption_percent": 1.0}, "structure": {"cell": {"a": 6.253, "b": 9.647, "c": 11.062, "alpha": 77.82, "beta": 76.99, "gamma": 88.97}, "sites": [["C", "2i", 0.1405, 0.0407, 0.1406], ["C", "2i", 0.1653, 0.8231, 0.2424], ["C", "2i", 0.2163, 0.6749, 0.2687], ["C", "2i", 0.3144, 0.4658, 0.2336], ["C", "2i", 0.3411, 0.3438, 0.4201], ["H", "2i", -0.0041, 0.1056, 0.3184], ["H", "2i", 0.1069, 0.2489, 0.073], ["H", "2i", 0.1174, 0.825, 0.5018], ["H", "2i", 0.1491, 0.7022, 0.6157], ["H", "2i", 0.2159, 0.1508, 0.9573], ["H", "2i", 0.2047, 0.6082, 0.0043], ["H", "2i", 0.2594, 0.8802, 0.0387], ["H", "2i", 0.294, 0.3739, 0.6005], ["H", "2i", 0.3923, 0.2075, 0.5766], ["H", "2i", 0.4642, 0.6493, 1.0017], ["H", "2i", 0.4641, 0.1702, 0.3367], ["O", "2i", 0.0837, 0.6084, 0.8536], ["O", "2i", 0.1345, 0.8046, 0.5891], ["O", "2i", 0.2032, 0.5224, 0.6857], ["O", "2i", 0.2436, 0.4063, 0.87], ["O", "2i", 0.3235, 0.1407, 0.7944], ["O", "2i", 0.379, 0.9153, 0.8542], ["O", "2i", 0.4557, 0.0166, 0.6542], ["N", "2i", 0.0701, 0.0291, 0.2665], ["N", "2i", 0.0852, 0.8936, 0.3302], ["N", "2i", 0.1483, 0.1544, 0.0501], ["N", "2i", 0.1772, 0.5117, 0.8047], ["N", "2i", 0.2021, 0.9097, 0.1239], ["N", "2i", 0.2178, 0.6011, 0.383], ["N", "2i", 0.2702, 0.5983, 0.1743], ["N", "2i", 0.2789, 0.4707, 0.3587], ["N", "2i", 0.3041, 0.6569, 0.0458], ["N", "2i", 0.3437, 0.3061, 0.5408], ["N", "2i", 0.3853, 0.0236, 0.7687], ["N", "2i", 0.3867, 0.3462, 0.2077], ["N", "2i", 0.4006, 0.2702, 0.328]], "relaxed_in": "r²SCAN+rVV10", "starting_structure": "a measured one from the Crystallography Open Database"}, "ground_state": {"method": "r²SCAN+rVV10", "program": "dft", "energy_above_hull_meV_per_atom": 401, "magnetic_order": "none"}, "notes_on_the_results": {"notes": ["Every transition is moved up by 0.90 eV, which makes the least direct gap 3.54 eV, as in HSE06. That is also its band gap, to within 0.02 eV.", "The transition across r²SCAN+rVV10's least direct gap, at Γ, is weak: its Kane energy 2|p|²/m is 0.31 eV, as a mean over polarisations. The first transition at that point whose mean Kane energy is 1 eV or more lies 2.46 eV higher. But absorption is strong just above that gap, so the transition across the least direct gap doesn't describe the edge.", "Some polarisation reaches 1 per μm at 3.54 eV, and at 4.29 eV all of them do, a spread of 0.75 eV. The first polarisation lies at 13° from c and the last at 18° from a, 67° apart. In between, the strongest absorption falls back to 0.00 per μm, at 4.12 eV.", "Up to 11 eV, the mean ε₂, smoothed by 0.1 eV, has 6 peaks, of which the lowest in energy and the most prominent are 0.89 at 3.6 eV, 2.5 at 4.4 eV, 7.5 at 6.7 eV and 1.6 at 9.6 eV.", "The remaining notes are on the crystal's structure and ground state.", "Its volume ends 5% smaller than in the measured structure from which it began. The calculation leaves out thermal and zero-point expansion."]}, "run_times": {"this_property": ["HSE06 single point with band energies (72 atoms, 16 k-points, bands at 4 k-points): 38 s on 32 vCPUs (AMD EPYC).", "r²SCAN+rVV10 single point with independent-particle optics (72 atoms, 36 k-points, 18-point k-mesh for the optics, 300 bands, k·p interpolation between the k-points): 65 s on 16 vCPUs (Intel Xeon).", "r²SCAN+rVV10 single point with independent-particle optics (72 atoms, 36 k-points, 1 k-point for the optics, 98 empty bands): 50 s on 16 vCPUs (Intel Xeon).", "Together these used 51 vCPU-minutes."]}}